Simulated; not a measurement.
{"fragment": "SiHI2", "formula": "SiHI2", "covered_by": "CH3*, 12 in the cell, or 7.9 a nm²", "face": "TaSi₂(10-12)", "about": "Part of a network of reactions for the thermal atomic layer deposition of TaSi2 on itself. The slab was cut from the crystal at rev-vdW-DF2's lattice (a = 4.800, c = 6.586 Å), and is 7.6 Å thick, with its lowest 52% of atoms held and Si outermost. In rev-vdW-DF2 it had the lowest surface energy of 24 endings of 6 low-index faces that aren't polar, each in its smallest cell, at chemical potentials midway between those of the film's equilibria with its two neighbouring solids. In rev-vdW-DF2's tests of this slab with Cl, CO and an adatom, a finer k-mesh than the energies' moved an energy of adsorption by up to 0.009 eV (0.6%), a wider cell (where the site was the same) by 0.01 eV (0.7%), and more held layers by 0.06 eV (3.8%), where the percentages are of those energies' mean size.", "method": "Plane-wave PAW DFT in our DFT code. rev-vdW-DF2 made the structures and vibrations, from starts that learned potentials proposed, and r²SCAN+rVV10, optB88-vdW and RPBE are single points on those structures. optB88-vdW is close kin to rev-vdW-DF2, so their agreement shows little. RPBE has no dispersion, so it binds large fragments too weakly, to the slab and to each other. A star marks what is adsorbed. Energies are electronic, with no zero-point energy unless they say so. PET-MAD ran with D3 dispersion. The slab is Ta27Si60, with its lowest 45 atoms held, in a cell of 1.53 nm² by 25 Å, with a dipole correction. Its k-mesh is 2×2 shifted for structures and 3×3 shifted for energies, which are extrapolated from a Gaussian smearing of 0.2 eV. Each energy had a search for lower electronic states. rev-vdW-DF2's also tested for a magnet, and the other methods have spin only where it found one. In a bond or a structure the slab's atoms are marked (s) and the layer's (l), and z is from the slab's highest atom under the layer alone. Atoms count as bonded within 1.22 times the sum of their covalent radii plus 0.1 Å, and hollows of different stacking aren't told apart. Wavenumbers are with the slab held still, so by the reduced mass the stretch of a bond to one of its atoms is too low, by up to about half where that atom is much the lighter. The layer is held still too, so the stretch of a heavy atom's bond to one of its light atoms can be several times too low. The layer's copies are spectators, and whatever the equation names is added to them. Every structure has that same count, which stay whole on the slab but are arranged anew, and its energy is taken against the layer alone, as its own search arranged it, which needn't be the lowest way. What is added can squeeze the spectators into the rest of a small cell, which can cost more than on a wide face at this coverage. Only a metal atom that is added, bare or in a complex, may bond to spectators, and not if one of its ligands is their like. Any other bond to one counts as another species, and so as another step. Whether such a layer would form, or last at a process's temperature, isn't tested here.", "the_layer_alone_in_rev-vdW-DF2": {"copies_by_their_bonds": {"C to 1 Si": 7, "C to 1 Si and 1 Ta; H to 1 Ta": 3, "C to 1 Ta": 2}, "it_rebuilds_the_face": "It moves atoms of the slab by up to about 1.1 Å."}, "known_errors": ["Against 9 binding energies of H, O and small molecules on Ru, Rh and Ir, derived from measurements, the mean absolute error was 0.33 eV (29% of the mean size) in rev-vdW-DF2, 0.49 (43%) in r²SCAN+rVV10, 0.33 (29%) in optB88-vdW and 0.29 (25%) in RPBE. In rev-vdW-DF2, all of them were too strong. RPBE's error is mostly that of NH₃ and two alkanes, which it binds too weakly or not at all. In rev-vdW-DF2, 7 differences between them of over 0.2 eV (0.61 on average) were 25% off, and 100% had the right sign. So rev-vdW-DF2 missed our pass mark (0.2 eV and 25%, with differences under 50% off and 85% right in sign). Trends between faces are barely tested. No measured case had a halogen, a precursor or a large ligand, or was on Mo or a compound.", "That check is of clean faces. Among spectators only two values were checked, water's binding among O on Ru and CO's barrier to burning among O on Rh (with 0.44 of a layer, against the measured 0.5), and the mean absolute error was 0.18 eV (20% of the mean size) in rev-vdW-DF2, 0.33 (37%) in r²SCAN+rVV10, 0.18 (21%) in optB88-vdW and 0.27 (30%) in RPBE. These are too few for a pass.", "A lower arrangement may exist. A fragment that is no step's reactant has seldom had such a start.", "Of 161 random states and tops on covered faces, a search twice as long from another seed found one lower by over 0.1 eV for 29 (18%), by 1.12 eV at most, and only a higher one for 25. It found one for 1 of the 2 that had none.", "In 14 random cases with no spin in the narrower cells, VASP's r²SCAN+rVV10 gave the saddles' heights over their two ends within 0.008 eV of this program's on average (1.0% of their mean size), and 0.04 eV at worst."], "search": "The learned potential PET-MAD relaxed 118 starts, and then 64 changes to the lowest. Some were set aside, as one of the slab's atoms left its site (24 starts); it broke up (19 starts); a spectator rose out of contact with the slab (1 start). Another learned potential relaxed the lowest again. DFT relaxed 4 of the proposed structures.", "reaction": "2 HI(g) + SiH4(g) → SiHI2* + 2.5 H2(g)", "its_energy_eV": {"covered": {"rev-vdW-DF2": -2.08, "r²SCAN+rVV10": -2.27, "optB88-vdW": -2.12, "RPBE": -0.27, "range": "2.00 eV, 119% of their mean size (0.19 eV without RPBE)", "signs": "agree"}, "clean": {"rev-vdW-DF2": -2.6, "r²SCAN+rVV10": -2.61, "optB88-vdW": -2.59, "RPBE": -1.48}}, "rise_from_the_clean_face_eV": {"rev-vdW-DF2": 0.52, "r²SCAN+rVV10": 0.33, "optB88-vdW": 0.46, "RPBE": 1.21, "range": "0.88 eV, 140% of their mean size (0.19 eV without RPBE)", "signs": "agree"}, "in_rev-vdW-DF2": {"bonded": "Si to 1 Ta", "bonded_on_the_clean_face": "Si to 1 Ta; I to 1 Si and 1 Ta", "bonds_to_the_slab_Å": {"Si2–Ta(s)": [2.63]}, "own_bonds_Å": {"I1–Si2": 2.66, "Si2–H3": 1.5, "Si2–I4": 2.58}, "bader_charge_e": -0.56, "bader_charges_e": {"I1": -0.46, "Si2": 1.04, "H3": -0.64, "I4": -0.49}, "work_function_eV": {"the_layer_alone": 3.86, "with_it": 4.57}, "wavenumbers_cm-1": "39 48 65 69 76 99 220 257 305 743 777 2107", "to_the_nearest_spectators_Å": ["H3–H(l) 2.12", "I1–H(l) 2.61", "I1–H(l) 2.67"], "structure_Å": "I1 0.00 0.00 3.34; Si2 -2.06 -0.26 1.68; H3 -2.50 -1.49 2.41; I4 -3.56 1.34 3.06; Ta(s) -1.98 -0.24 -0.94; H(l) -4.22 -2.67 2.03; H(l) 0.39 1.98 1.70; H(l) -0.29 -2.52 2.52"}, "doubts": ["Some of these results are doubtful; see the notes after them."], "notes_on_the_results": {"doubts": ["SiHI2*, with the layer, moves an atom of the slab by about 1.55 Å, so it doesn't simply lie on the face as that was cut.", "In rev-vdW-DF2 2 of 5 starts of SiHI2* on the clean face didn't stay as they were. The lowest of those became SiHI* + I*, 0.58 eV below the given state, which may be short-lived."]}, "run_times": ["a search for a fragment's layers with the learned potential PET-MAD (167 atoms): 6,184 s on 16 vCPUs (AMD EPYC).", "anneals by molecular dynamics, and relaxations with a learned potential, and not DFT (135 atoms): 141 s on one shared H100.", "relaxations with a learned potential, and not DFT, 2 runs (135 to 139 atoms): 2 s each on one shared H100.", "rev-vdW-DF2 relaxation of a slab in our DFT code, 9 runs (135 to 139 atoms): 178 to 659 s each on 16 vCPUs (AMD EPYC, Intel Xeon).", "rev-vdW-DF2 single point on a slab in our DFT code, with a search for lower electronic states, 3 runs (135 to 139 atoms): 43 to 523 s each on 16 vCPUs (AMD EPYC, Intel Xeon).", "a search for a fragment's poses with the learned potential PET-MAD (91 atoms): 813 s on 16 vCPUs (AMD EPYC).", "a search for a fragment's poses among spectators with the learned potential PET-MAD (139 atoms): 1,690 s on 16 vCPUs (Intel Xeon).", "r²SCAN+rVV10 single point on a slab in our DFT code, with a search for lower electronic states, 2 runs (135 to 139 atoms): 223 to 309 s each on 16 vCPUs (AMD EPYC).", "optB88-vdW single point on a slab in our DFT code, with a search for lower electronic states, 2 runs (135 to 139 atoms): 100 to 128 s each on 16 vCPUs (AMD EPYC).", "RPBE single point on a slab in our DFT code, with a search for lower electronic states, 2 runs (135 to 139 atoms): 94 to 123 s each on 16 vCPUs (AMD EPYC).", "rev-vdW-DF2 force constants of an adsorbate by finite differences in our DFT code (139 atoms): 1,409 s on 16 vCPUs (Intel Xeon)."]}